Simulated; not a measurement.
{"film": "amorphous In–Zn oxide (In:Zn = 1:2)", "defect": "an oxygen vacancy", "method": "Plane-wave PAW DFT in VASP 6.6.1, with the potentials In_d, Ga_d_GW, Zn, O and H, at 450 eV, in a periodic amorphous cell of about 72 metal atoms, made self-consistent at the one k-point (¼, ¼, ¼). Each run begins with a rough one in PBEsol, which in a charged cell gives a BRMIX warning, as it starts from neutral atoms. Every run is a single point at a structure that r²SCAN relaxed in our DFT code, in a cell that a learned potential had quenched. A defect's structure is a minimum from a search about one site. It needn't be the lowest there, nor its charge the stable one. The cell has one defect for about 100 O, and a uniform background cancels any charge. Its O are matched to the perfect film's by the least movement, which also names any vacant site, and a distance from the defect is from the nearest of that site and its H. r²SCAN and LAK are meta-GGAs, and HSE06 is a screened hybrid. A shift is a core electron's binding energy, as XPS sees it, less its element's mean in the perfect cell. An initial-state shift has no hole, and is that of the depth of r²SCAN's 1s level, for the metals too. A shift with the hole comes from the cost in total energy of taking an electron from one atom's O 1s, In 3d, Ga 2p or Zn 2p shell and out of the cell, while the valence electrons relax, without spin, and the atoms and the other core electrons are held. That cost less the 1s level's depth is set against its mean over eight O, or two atoms of that metal, drawn at random from the perfect cell, and the difference is added to the initial-state shift. A defect's cell is aligned with the perfect one on the levels of the half of the atoms that lie furthest from the defect. The atoms described are any hydroxyl's O, the nearest metal to any H on metal and, where electrons are trapped, the nearby metal or pair of metals whose spheres gain most s electrons in r²SCAN. Beside an H, those must also match the metals that hold the electrons in our DFT code. If that leaves no O or no metal, the most changed one is added, which is that within 4 Å whose 1s level the defect moves most, up or down. In, Ga and Zn count as bonded to O within 2.65, 2.35 and 2.5 Å, and to H within 2.45, 2.2 and 2.25, and H to O within 1.3.", "film's_making": "The film is modelled by 7 cubic, periodic and stoichiometric cells of 156 atoms, with no surface and no hydrogen of their own. A learned potential cooled each from a melt, at 10 K/ps from 1,900 to 700 K, at no pressure. 1 more of this film's cells was dropped for beginning to crystallise. r²SCAN relaxed the cells to zero pressure, though a cube keeps a shear stress of about 1 GPa, and aged them: it put a vacancy (neutral, and +2) or a proton at each O, or a hydride beside each metal atom, relaxed, undid that and relaxed again, and kept any form that was over 0.04 eV lower with no O–O or metal–metal bond. A wider search can still find lower ones. A sputtered or ALD film isn't made so, and its structure may differ.", "known_errors": "An initial-state shift can have the wrong sign beside a defect: in our first 450 or so defects, r²SCAN's hole added 0.4 to 1.0 eV at a hydroxyl, and took 0.3 to 1.0 eV from a metal with trapped electrons, 0.2 ± 0.1 from a hydride's metal and 0.1 ± 0.2 from an O beside a vacancy. Beside a charged defect that was alone, with no free carriers, the shifts would be roughly 0.2 eV higher for each positive charge and lower for each negative one, which can be 100% of them, and that isn't added. The few drawn atoms leave the zero of the shifts with a hole unsure by about 0.04 eV, or 8% of a shift of 0.5 eV. In five defects' cells, a cutoff of 600 eV or four k-points moved r²SCAN's shifts by at most 0.01 eV, or 2% of their mean size. Between gases, such shifts were within about 5% of those of PySCF with all electrons, though each metal had only two or three gases. No larger cell was tried, and no second code has repeated a film.", "lab_check": "Against hydroxyls' measured O 1s shifts in eight crystalline hydroxides and oxyhydroxides, r²SCAN's were 14% (0.16 eV) off on average, mostly too small, which passes our bar of 25%. LAK's and HSE06's were 12% off. In amorphous InGaZnO₄, ZnGa₂O₄ and ZnAl₂O₄, seven separations of O 1s from a metal's line, less the same in that metal's own oxide, were 92% (0.23 eV) off in r²SCAN, which misses that bar, though the sources themselves scatter by 0.1 to 0.3 eV. The shifts of metal–metal bonds in GaSe and InSe had the right sign and were 33% too small, but are too few for a test. No shift at a vacancy or a hydride was checked.", "series": "XPS shifts: oxygen vacancies in amorphous In–Zn oxide (In:Zn = 1:2)", "cell": {"name": "cell 4, site 88", "atoms_with_no_defect": "In24 Zn48 O84", "side_Å": 12.48, "film's_density_g/cm³": 6.17}, "charge": "0", "metals_about_the_vacant_site_in_the_perfect_film": "In2Zn", "atoms_within_4_Å_of_the_defect_or_described_below,_by_their_numbers_in_this_cell,_xyz_in_Å": "the vacant site: 0.00 0.00 0.00; In 3: 1.22 -0.60 0.83; Zn 30: 0.32 1.36 -0.86; In 6: -0.30 -1.55 -1.43; O 118: -2.03 -1.64 -0.28; O 112: 0.33 -2.49 1.22; Zn 57: -2.74 -0.19 0.89; O 98: 1.33 0.42 2.65; O 89: -0.89 1.71 -2.37; O 105: 0.35 3.03 0.34; Zn 47: 1.28 2.25 1.93; Zn 35: -1.56 -2.41 1.52; O 131: 1.63 -1.54 -2.39; O 109: 3.22 -0.75 0.18; O 122: 1.88 1.90 -2.03; Zn 24: -0.60 0.32 3.29; O 99: -3.01 1.54 0.26; O 72: -2.10 -0.75 2.64; O 146: -1.03 2.12 2.80; O 144: -1.47 -1.23 -3.20; In 11: -1.87 3.15 1.16; Zn 62: -0.58 0.38 -3.84", "atoms": [{"line": "O 1s of atom 118", "is": "the most changed O within 4 Å", "neighbours_(and_how_many_O_each_metal_has)": "Zn at 1.99 Å (4 O), Zn at 2.01 Å (4 O), Zn at 2.01 Å (4 O), In at 2.08 Å (4 O)", "from_the_defect_Å": 2.63, "in_the_perfect_film": "Zn at 1.96 Å (4 O), Zn at 1.98 Å (4 O), Zn at 1.99 Å (4 O), In at 2.09 Å (5 O)", "moved_from_there_Å": 0.22, "initial-state_shift_in_r²SCAN_eV": -0.08, "of_which_the_change_from_the_perfect_film_eV": 0.36, "shift_with_the_hole_eV": {"r²SCAN": -0.07, "LAK": -0.11, "HSE06": -0.11}}, {"line": "In 3d of atom 3", "is": "a metal with a share of the trapped electrons", "neighbours": "O at 2.09, 2.11 and 2.13 Å; nearest metal Zn at 2.74 Å", "from_the_defect_Å": 1.59, "in_the_perfect_film": "O at 2.06, 2.09, 2.10, 2.10 and 2.29 Å; nearest metal Zn at 2.86 Å", "moved_from_there_Å": 0.56, "s_electrons_gained_in_r²SCAN": 0.11, "initial-state_shift_in_r²SCAN_eV": 0.56, "of_which_the_change_from_the_perfect_film_eV": 0.58, "shift_with_the_hole_eV": {"r²SCAN": 0.05, "LAK": 0.04, "HSE06": 0.04}}], "other_atoms_within_4_Å": {"columns": "the atom (and its neighbours), its distance from the defect in Å, its initial-state shift in r²SCAN, and the change in that from the perfect film, in eV", "rows": ["Zn 30 (3 O, was 4 O) 1.64 1.06 0.94", "In 6 (4 O, was 5 O) 2.13 0.16 0.54", "O 112 (In2Zn) 2.79 0.26 -0.07", "Zn 57 (4 O) 2.89 -0.04 0.13", "O 98 (InZn3) 2.99 0.24 -0.01", "O 89 (InZn3) 3.05 0.24 0.06", "O 105 (In2Zn2, was In3Zn2) 3.07 0.03 -0.12", "Zn 47 (5 O) 3.23 -0.06 -0.04", "Zn 35 (4 O) 3.25 0.12 0.04", "O 131 (In2Zn2) 3.28 -0.47 -0.01", "O 109 (In2Zn2) 3.31 0.14 0.03", "O 122 (In2Zn2) 3.35 -0.07 -0.01", "Zn 24 (4 O) 3.36 -0.20 -0.02", "O 99 (In2Zn2) 3.39 0.24 0.00", "O 72 (Zn4) 3.46 0.14 0.04", "O 146 (In2Zn2) 3.66 -0.47 -0.02", "O 144 (InZn3) 3.73 -0.08 0.05", "In 11 (6 O) 3.84 -0.24 -0.05", "Zn 62 (4 O) 3.90 0.10 0.06"]}, "initial-state_shifts_in_r²SCAN_of_the_cell's_83_O": {"mean_change_from_the_perfect_film_of_the_12_within_4_Å_eV": 0.02, "greatest_eV": {"here": 0.58, "at_the_same_sites_in_the_perfect_film": 0.56}, "number_over_+0.8_eV": {"here": 0, "at_the_same_sites_in_the_perfect_film": 0}}, "mean_seconds_for_one_hole_on_16_vCPUs,_with_the_last_two_starting_from_r²SCAN's_orbitals": {"the start in PBEsol": 206, "r²SCAN": 356, "LAK": 373, "HSE06": 1822}, "run_times": ["r²SCAN ground state, with core levels and field gradients, in VASP, 2 runs (155 to 156 atoms): 673 to 675 s each on 16 vCPUs (AMD EPYC, Intel Xeon).", "single points with a core hole in r²SCAN, then LAK, then HSE06, in VASP, 2 runs (155 atoms): 2,502 to 3,015 s each on 16 vCPUs (AMD EPYC, Intel Xeon).", "LAK ground state, with core levels and field gradients, in VASP (155 atoms): 578 s on 16 vCPUs (AMD EPYC).", "HSE06 ground state, with core levels and field gradients, in VASP (155 atoms): 2,885 s on 16 vCPUs (AMD EPYC)."]}